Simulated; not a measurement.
{"formula": "ScV2Ni9", "space_group": "P4/mmm", "property": "magnetocrystalline anisotropy and orbital moments", "method": {"name": "r²SCAN with spin–orbit coupling, in the projected form, by second variation, summed by tetrahedra", "program": "dft", "known_error": "On 20 ferromagnetic metals in our tests, given their measured structures and orders, it had the measured easy direction for 16 and the anisotropy constant within a factor of two for 10, but another order can reverse its sign. r²SCAN has no unique form for spins that can tilt. On 60 random magnets with small cells, in the DFT code but with smearing, older PAW data and coarser k-meshes, the spin–orbit part in its multicollinear form, which we trust less, differed from the projected form's by a median of 21%, and had the other sign for 6. In the projected form, second variation came within 10% of self-consistent runs for 56 of the 58 of those that had both."}, "notes": ["The anisotropy is for 0 K, and includes the dipolar energy. We haven't tested the orbital moments against measurements.", "The remaining notes are on the crystal's structure and ground state.", "r²SCAN can give a metal moments that are too large, or that the real one lacks, and can choose the wrong order."], "caution": "The crystal's structure or ground state is in some doubt; see the notes after the results.", "structure": {"cell": {"a": 3.566, "c": 10.742}, "sites": [["Sc", "1a", 0, 0, 0], ["V", "2g", 0, 0, 0.3351], ["Ni", "1c", 0.5, 0.5, 0], ["Ni", "2e", 0, 0.5, 0.5], ["Ni", "2h", 0.5, 0.5, 0.3394], ["Ni", "4i", 0, 0.5, 0.1795]], "relaxed_in": "r²SCAN", "starting_structure": "a calculated one from the Alexandria database"}, "values": {"anisotropy_constant_MJ_per_m3": -0.081, "anisotropy_energy_meV_per_magnetic_atom": -0.035, "easy_plane_at_right_angles_to": "c", "direction_is_clear_of_the_k_point_error": true, "orbital_moments_μB": {"spins along c": {"V": -0.009}, "spins along a": {"V": -0.006}}}, "ground_state": {"method": "r²SCAN", "program": "dft", "energy_above_hull_meV_per_atom": 34, "magnetic_order": "antiferromagnetic", "kind_of_order_is_decided_in_this_method": false}, "notes_on_the_results": {"notes": ["In the calculated order, spins are opposed in all of the V–V pairs at 3.54 Å and in all at 3.57 Å. The real crystal's pattern can be another.", "Spin–orbit coupling is added to the collinear state by second variation. In r²SCAN the spin moments within atomic spheres are V ±0.74 μB.", "The spins lie in the plane at right angles to c. Along c they cost 0.0345 meV per magnetic atom more, so K = −0.081 MJ/m³, to within about 0.013 from the k-points and how they are summed.", "In meV per magnetic atom, the energy along a less that along c is made of −0.043 from spin–orbit coupling in second variation with smearing, +0.008 from removing the smearing and +0.001 from the dipolar fields between the atoms (without a sample's shape). Half the change in each element's spin–orbit energy is Sc +0.001, V −0.003, Ni −0.040. That splits what two elements cause together equally between them, and would add up to the first part if second order were exact.", "Orbital moments are means over a site's atoms, projected on orthogonalised (Löwdin) atomic orbitals, in second variation, and positive where parallel to the atom's spin.", "The dipolar part is summed over the spin density of the run without spin–orbit coupling. It leaves out each atom's field on itself, taking an atom to be all the points that lie nearest to it.", "In its projected form, r²SCAN sees the spin density only along the direction that is being tested, so a tilt of the spins away from that direction has no exchange field.", "The finest k-mesh has 1,152 points. The directions' energies are summed on it by tetrahedra, which have no smearing but converge more slowly with the k-mesh. The density, the spin and orbital moments and the elements' shares have a Gaussian smearing of 0.1 eV. The PAW data and the cutoff, of 528 eV, are the defaults of the DFT code.", "The remaining notes are on the crystal's structure and ground state.", "The magnetic order is undecided, since the lowest states are too close to rank with confidence."]}, "run_times": {"this_property": ["r²SCAN single point (24 atoms, 144 k-points, spin-polarised): 52 s on 8 vCPUs (Intel Xeon).", "NumPy and SciPy, dipolar sum over the spin density: 16 s on 8 vCPUs (Intel Xeon).", "r²SCAN single point with force-theorem magnetic anisotropy, continued from the converged state (24 atoms, 144 k-points, 1,152-point k-mesh for the non-self-consistent bands, spin-polarised): 10 min on 8 vCPUs (Intel Xeon).", "Together these used 89 vCPU-minutes."]}}